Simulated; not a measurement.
{"formula": "RbCO2F", "space_group": "P2_1/m", "property": "orbital make-up of the electronic states", "method": {"name": "r²SCAN, with Löwdin's projections of the states", "program": "our DFT code", "known_error": "In our tests on 61 crystals, our DFT code and VASP agreed within 0.05 eV on a centre and 1 point on a share nine times in ten, but another choice of orbitals often changes a share by 10 to 60% of itself, and typically moves a centre by 0.1 eV, or by 0.3 for an early metal's d and 0.7 for a metal's p."}, "notes": ["Our DFT code projects the states on free atoms' orbitals, made orthogonal by Löwdin's method, and our own script averages over energy, so counts and shares are approximate.", "A shell's centre is the mean energy of the middle 80% of its filled states, over all its element's atoms, and its marks are the means around their 10% and 90% points. Its count includes its share of the bonds, so a formally empty shell has one too.", "What a shell has below the lowest energy that is counted, as in the 2s bands of N, O and F, is left out, so its count can be short.", "Energies are from the valence-band top, and states are counted down to −12 eV, or −17 for Rb 4p. A shell may have gaps between its marks, so its centre is a mean and needn't be a level. Weight in a distant band can pull a mark far out, and the centre too.", "The shares of the highest filled and the lowest empty state are means over any states that are degenerate with them. Those within 0.3 eV can differ, since a flatter band nearby can outweigh that state.", "These states are calculated without spin–orbit coupling, which would split Rb 4p.", "The remaining notes are on the crystal's structure and ground state.", "The gap in r²SCAN is typically 20 to 30% too narrow, by our tests."], "caution": "Some of these results are doubtful; see the notes after them.", "values": {"filled_shells": {"Rb 4p": {"electrons_per_atom": 6.0, "centre_eV": -8.07, "lower_mark_eV": -8.4, "upper_mark_eV": -7.3}, "C 2p": {"electrons_per_atom": 1.5, "centre_eV": -5.47, "lower_mark_eV": -7.8, "upper_mark_eV": -3.6}, "O 2p": {"electrons_per_atom": 4.7, "centre_eV": -2.49, "lower_mark_eV": -6.1, "upper_mark_eV": -0.1}, "F 2p": {"electrons_per_atom": 5.5, "centre_eV": -3.95, "lower_mark_eV": -7.9, "upper_mark_eV": -1.9}}, "shares_within_0.3_eV_of_the_valence_band_top_percent": {"O 2p": 91, "F 2p": 7, "the rest": 1}, "shares_within_0.3_eV_of_the_conduction_band_bottom_percent": {"C 2p": 3, "O 2p": 1, "F 2p": 1, "the rest": 94}, "shares_of_the_highest_filled_state_percent": {"O 2p": 91, "F 2p": 8, "the rest": 1}, "shares_of_the_lowest_empty_state_percent": {"C 2p": 2, "F 2p": 1, "O 2p": 1, "the rest": 96}}, "structure": {"cell": {"a": 4.685, "b": 5.721, "c": 7.102, "beta": 107.21}, "sites": [["Rb", "2e", 0.0917, 0.25, 0.2752], ["C", "2e", 0.4809, 0.25, 0.7356], ["O", "4f", 0.385, 0.052, 0.6967], ["F", "2e", 0.7972, 0.25, 0.8559]], "relaxed_in": "r²SCAN", "starting_structure": "a calculated one, made by putting other elements into a structure from the Materials Project or the Crystallography Open Database and relaxing it with the learned potential PET-OMat"}, "ground_state": {"method": "r²SCAN", "program": "our DFT code", "energy_above_hull_meV_per_atom": 14, "magnetic_order": "none"}, "notes_on_the_results": {"notes": ["The highest energy at which Rb 4p holds most of the states is −7.97 eV, and the next band begins 0.15 eV above that.", "The rest of the states lies in shells that aren't named, such as most elements' outer s, or in no orbital, as between the atoms. At the conduction-band bottom it is so large that the named shells are a poor description. Most metals' empty p shells aren't projected on, so their neighbours' counts and shares take in part of that weight."]}, "run_times": {"this_property": ["Our DFT code, r²SCAN single point with density of states (10 atoms, 120 k-points, 1,040-point k-mesh for the density of states): 21 s on 16 vCPUs (Intel Xeon)."]}}